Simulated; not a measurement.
{"series": "Adatoms on Al(111) with Pt in a quarter of its top layer", "what_changes": "the adatom", "about": "These values are gathered from the members' own records, and the series may have further members that aren't given here. A pair of members is compared in the methods that have both. The methods disagree on it if two put it in opposite orders, each by more than any stated margin, and it's otherwise too close to tell if one is within that margin. Signs are counted likewise. A percentage is null where the mean size is within the margin. Agreement between methods doesn't show that they're right.", "quantities": [{"quantity": "adsorption energy, in eV", "methods_and_checks": ["Plane-wave PAW in the DFT code. Sites and paths were searched on a learned potential that was corrected to each member's first method, and were converged in every semilocal one, while any hybrid's values are single points. An adsorption energy is from the clean slab and the free atom, and is negative where the atom binds. Against 26 measured adsorption energies of metal atoms, nearly all on metals, r²SCAN+rVV10's median error is 26% (0.53 eV; always guessing the measured median gives 15%), and it binds too strongly in 21. That misses our mark of 10%."], "members": [{"member": "Co", "note": "Its own record lists a doubt, and the adatom is only metastable on the surface.", "r²SCAN+rVV10": -2.973, "PBEsol": -4.286, "RPBE": -3.212}, {"member": "Cu", "note": "Its own record lists a doubt, and the adatom is only metastable on the surface. A rearranged structure has an adsorption energy of -4.68 eV in r²SCAN+rVV10. In PBEsol its slab has a lower, reconstructed top layer, from which any adsorption energy counts.", "r²SCAN+rVV10": -3.828}, {"member": "Mo", "note": "Its own record lists a doubt, and the adatom is only metastable on the surface.", "r²SCAN+rVV10": -2.484, "PBEsol": -3.344, "RPBE": -2.632}, {"member": "W", "note": "Its own record lists a doubt, and the adatom is only metastable on the surface.", "r²SCAN+rVV10": -3.448, "PBEsol": -4.285, "RPBE": -3.52}], "agreement": {"margin": 0.02, "all methods": {"on_each_member's_sign": {"agree": 3, "disagree": 0}, "on_each_pair's_order": {"agree": 2, "disagree": 0, "too_close_to_tell": 1}}, "PBEsol against r²SCAN+rVV10": {"on_each_member's_sign": {"agree": 3, "disagree": 0}, "on_each_pair's_order": {"agree": 2, "disagree": 0, "too_close_to_tell": 1}, "mean_difference": -1.0, "mean_absolute_difference_as_percent_of_the_mean_size": 33.8, "mean_absolute_difference_in_changes_between_members_as_percent_of_their_mean_size": 49.4}, "RPBE against r²SCAN+rVV10": {"on_each_member's_sign": {"agree": 3, "disagree": 0}, "on_each_pair's_order": {"agree": 3, "disagree": 0}, "mean_difference": -0.153, "mean_absolute_difference_as_percent_of_the_mean_size": 5.2, "mean_absolute_difference_in_changes_between_members_as_percent_of_their_mean_size": 17.3}}}]}